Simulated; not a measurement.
{"formula": "LiNbO3", "space_group": "R3c", "property": "point defect", "of": {"defect": "Ga on Li's site"}, "method": {"name": "DD-RSH-CAM supercell at one k-point, with the atoms relaxed from where r²SCAN left them after a search in PBEsol, and corrected for its size, with r²SCAN's changes of energy in a larger supercell of 190 atoms", "program": "VASP 6.6.1, with our DFT code for the band gap and the permittivities, and pydefect 0.10.1 for the correction", "known_error": "This sort of defect wasn't checked systematically, but donors' levels deeper than 0.1 eV were 0.4 eV from measured ones on average, and anion vacancies' 0.2 eV; those tests had no larger supercell and no relaxation in the hybrid. This method failed a later check on impurities of many sorts, though it would have passed without the cases in Ge. It missed 6 of 24 measured levels, and we allowed at most a fifth. With each missed one put at a band edge, it was off by 19% of the gap on average, and a guess of mid-gap by 28%. That leaves out 82 more, which it hadn't settled or hadn't been run for. Of the 17 in hosts other than Ge it missed 3, and was off by 14%, against that guess's 25%."}, "notes": ["Charges from +2 to 0 were calculated, in a supercell of 80 atoms whose images lie 10.3 Å apart. There, at one mean-value k-point, away from Γ, VASP relaxed twelve defect structures with PBEsol, and then, with r²SCAN, the best at each charge that the defect held. A relaxation stops, often at its first step in the second functional, once it is predicted to gain under 4 meV more in the first or 8 meV in the second, and that gain is counted. One that runs out of steps may have up to 50 meV left. The size correction (after Kumagai and Oba) uses a static permittivity of 24 to 39 by axis.", "Only the nearest neighbours are listed, so longer bonds may be left out.", "The remaining notes are on the crystal's structure and ground state.", "In a wide-gap oxide of Ti, V, Nb, Ta, Mo or W, the gap in r²SCAN is typically 0 to 15% below the measured edge of absorption, by our tests."], "caution": "Some of these results are doubtful; see the notes after them.", "values": {"host_band_gap_eV": 6.21, "stable_charges": [2, 1, 0], "further_charges_may_be_stable": true, "transition_levels": [{"charges": "+2/+1", "above_valence_band_eV": 4.84, "below_conduction_band_eV": 1.36}, {"charges": "+1/0", "above_valence_band_eV": null, "below_conduction_band_eV": null}], "capture_of_a_carrier": {"charge_before": 1, "captures": "hole", "zero_phonon_line_eV": 4.84, "relaxation_energy_eV": 0.85, "mean_phonon_energy_meV": 95, "huang_rhys_factor": 8.9, "classical_barrier_to_nonradiative_capture_eV": 4.71, "emission_peak_if_radiative_eV": 4.0, "emission_width_at_300_K_eV": 0.68}}, "structure": {"cell": {"a": 5.137, "c": 13.885}, "sites": [["Li", "6a", 0, 0, 0], ["Nb", "6a", 0, 0, 0.2178], ["O", "18b", 0.0448, 0.3436, 0.2808]], "relaxed_in": "r²SCAN", "starting_structure": "a measured one from the Crystallography Open Database"}, "ground_state": {"method": "r²SCAN", "program": "our DFT code", "energy_above_hull_meV_per_atom": 0, "magnetic_order": "none"}, "notes_on_the_results": {"notes": ["VASP then relaxed the perfect cell and three of the defect's structures in DD-RSH-CAM, on the same lattice. The perfect cell's atoms moved by up to 0.04 Å, which gained 0.47 eV, and the defect's structures were given the same moves beforehand. The valence-band top is the perfect cell's highest level, moved by r²SCAN's step from its k-point to the true top. The gap of 6.21 eV is DD-RSH-CAM's by our DFT code on r²SCAN's structure, plus the 0.15 eV by which relaxing widened it at the cell's k-point. DD-RSH-CAM's share of exact exchange falls from 100% at short range to 20% at long range, which is the inverse of the crystal's electronic permittivity, and is half way between at 0.3 Å. Where a band edge is made of d levels whose shell isn't full, DD-RSH-CAM's gap can be far too wide: by 1 to 3 eV in the monoxides from MnO to NiO (Liu et al., 2020, J. Phys.: Condens. Matter 32, 015502). In our tests it is 0.7 eV too wide in TiO₂, whose shell is empty, and in LiCoO₂, whose cobalt has no moment, it is 6.5 eV where HSE06 gives 4.2.", "With r²SCAN, VASP also relaxed the states that are stable or nearly so in a larger supercell, of 190 atoms whose images lie 13.7 Å apart, and corrected them likewise. That changed their energies by −0.03 eV at +2 and −0.04 eV at +1. DD-RSH-CAM wasn't run in that cell, and its energies at those charges are given the same changes.", "As the Fermi level rises through the gap, the defect's charge goes from +2 to +1, then 0. (+2/+1) lies 4.84 eV above the valence-band top and 1.36 eV below the conduction-band bottom. (+1/0) isn't settled: at a charge of 0, a further electron may well be held like the one before it, but this method can't show by how much. It isn't known whether the defect can turn negative.", "Counting from the valence-band top, the study from r²SCAN's energies, in HSE06's gap of 5.0 eV, has (+2/+1) at 4.43 eV; (+1/0) not settled. That puts (+2/+1) 0.60 eV below HSE06's conduction-band bottom. That study's energy at a charge of +1 isn't plain r²SCAN's, whose self-interaction tends to spread a carrier. The trapped electron's energy is taken from its orbital, as calculated in the same structure without that carrier.", "At a charge of +2, it has 6 O at 1.94 to 2.06 Å, where Li had 6 O at 2.08 to 2.26 Å. At a charge of +1, with one unpaired electron and 76% of the atoms' spin on one Nb, it has 6 O at 1.94 to 2.08 Å, where Li had 6 O at 2.08 to 2.26 Å.", "The defect's own relaxation in DD-RSH-CAM gained 0.06 eV at +2 and 0.28 eV at +1. With self-interaction taken out, the study in r²SCAN traps an electron 0.60 eV from the conduction-band bottom, at a charge of +1. Methods can differ by half an eV or more on such a carrier, even on one structure.", "At a charge of +1 the defect can capture a hole from the valence-band top, which frees 4.84 eV. The atoms then move, by 1.5 amu^½ Å in mass-weighted distance, and give 0.85 eV to phonons, so the emission peaks at 4.00 eV. Of that relaxation, 0.21 eV is the correction for the cell's size, mostly for the ions' polarisation beyond it. The motion and its forces are only those within the cell. By the forces that set off that motion, the phonons' mean energy is 95 meV, and so the Huang–Rhys factor is 8.9. That makes the band 0.67 eV wide at half its height in the cold, and 0.68 eV at 300 K. The two states' parabolas cross 4.7 eV up, which is the classical barrier to capture without light. Any error in DD-RSH-CAM's gap passes into these energies. Stiff modes rule the phonons' mean energy, so the Huang–Rhys factor is a lower bound. This hybrid's light wasn't checked against measurement.", "The functionals r²SCAN, HSE06 and DD-RSH-CAM agree that this defect can turn positive (a donor level), and that it is stable at a charge of +2, +1 and 0. A level counts here however deep it is, and needn't dope the crystal. Further charges may be stable in each. The one level that can be compared is (+2/+1): r²SCAN, HSE06 and DD-RSH-CAM put it 88%, 83% and 78% of the way up their gaps, and differ by 10% of the gap. Levels that aren't settled in r²SCAN, HSE06 or DD-RSH-CAM are left out of this comparison, and the functionals may differ more on those. These results aren't independent: each hybrid starts from r²SCAN's structures and spins and tries no other charge, and r²SCAN takes HSE06's band edges.", "Across a series of dopants on Li's site in this crystal, r²SCAN, HSE06 and DD-RSH-CAM mostly agree on the trend of the levels that all three give as values. Among 10 dopants, 13 pairs of those levels have the same charges and lie at least 5% of the gap apart in some functional, and all three put 11 of these pairs in the same order. That leaves out any level that one of them doesn't settle, on which they may agree less. On whether a dopant can turn positive, negative, both or neither anywhere in the gap, they agree for 7 of the 7 whose stable charges all three give."]}, "run_times": {"this_property": ["Our DFT code, r²SCAN DFPT permittivity and Born charges with their ground state (10 atoms, 108 k-points, further k-points of its own for the field's response): 11 s on 4 vCPUs (Intel Xeon).", "Our DFT code, RPA@r²SCAN dielectric matrix at one q-point with its ground state (10 atoms, 4 k-points, 950 empty bands, 150 eV screening cutoff): 3 s on 16 vCPUs (AMD EPYC).", "Our DFT code, DD-RSH-CAM single point (10 atoms, 4×4×4 k-mesh): 25 s on 16 vCPUs (AMD EPYC).", "Our DFT code, DD-RSH-CAM's screened stand-in single point with band energies (10 atoms, 4×4×4 k-mesh, bands at 5 k-points): 25 s on 16 vCPUs (AMD EPYC).", "Our DFT code, r²SCAN single point (10 atoms, 108 k-points): 6 s on 4 vCPUs (AMD EPYC).", "Our DFT code, HSE06 single point with band energies (10 atoms, 4×4×4 k-mesh, bands at 5 k-points): 23 s on 16 vCPUs (AMD EPYC).", "Our DFT code, r²SCAN single point with band energies (10 atoms, 6×6×6 k-mesh, bands at 4 k-points): 8 s on 4 vCPUs (AMD EPYC).", "Our DFT code, r²SCAN DFPT Γ-point phonons, permittivity and Born charges with their ground state (10 atoms, 108 k-points, further k-points of its own for the field's response): 26 s on 4 vCPUs (AMD EPYC 9R45).", "pydefect, finite-size charge corrections, 23 runs: 2 to 4 s each on 4 vCPUs, summing to 55 s.", "Its runs, timed or not, include those on the perfect crystal, and the semilocal search for the defect's structures."]}}